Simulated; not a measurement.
{"formula": "AgAlCr4Se8", "space_group": "F-43m", "property": "dielectric response", "method": {"name": "r²SCAN finite displacements for the vibrations and the Born charges, by forces and Berry phases, and HSE06 perturbation theory for the electronic permittivity, at 0 K, in its magnetic order", "program": "dft", "known_error": "In our tests of this method on magnetic insulators in which HSE06 gave a value, most of them with a U, the electronic permittivity was typically 5% from the measured one (12 crystals, whose mean errors reached 10%), and the static one typically 7% (15, many measured at room temperature, whose mean errors reached 21%)."}, "notes": ["The indices and the reflectance, at normal incidence, hold well below the gap and above the vibrations, and the polarisability is by Clausius and Mossotti's relation.", "Tensors have x along a and y in the plane of a and b, and a Born tensor is that of the atom at its site's listed position, with a row for each direction of the field. An element's sites are numbered in the structure's order.", "The listed frequencies are harmonic, at Γ and transverse, with each degenerate set given once. Stability away from Γ wasn't calculated.", "The static permittivity is for a cell that keeps its shape, so it leaves out any part from a piezoelectric strain.", "The remaining notes are on the crystal's structure and ground state.", "r²SCAN can choose the wrong magnetic order, or give one to a crystal that really has none."], "caution": "Some of these results are doubtful; see the notes after them.", "structure": {"cell": {"a": 10.638}, "sites": [["Ag", "4a", 0, 0, 0], ["Al", "4c", 0.25, 0.25, 0.25], ["Cr", "16e", 0.6285, 0.6285, 0.6285], ["Se", "16e", 0.3825, 0.3825, 0.3825], ["Se", "16e", 0.8615, 0.8615, 0.8615]], "relaxed_in": "r²SCAN", "starting_structure": "a calculated one, made by putting other elements into a structure from the Materials Project or the Crystallography Open Database and relaxing it with the learned potential PET-OMat"}, "values": {"static_permittivity": 11.2, "electronic_permittivity": 9.02, "ionic_permittivity": 2.18, "refractive_index": 3.0, "principal_refractive_indices": [3.003, 3.003, 3.003], "birefringence": 0.0, "reflectance_below_the_gap": 0.25, "electronic_polarisability_Å3_per_formula_unit": 52.3, "static_permittivity_tensor": [[11.2, 0, 0], [0, 11.2, 0], [0, 0, 11.2]], "electronic_permittivity_tensor": [[9.02, 0, 0], [0, 9.02, 0], [0, 0, 9.02]], "born_charges_e": [{"site": "Ag", "mean": 0.92}, {"site": "Al", "mean": 2.9}, {"site": "Cr", "mean": 2.01, "tensor": [[2.01, 0.55, 0.55], [0.55, 2.01, 0.55], [0.55, 0.55, 2.01]]}, {"site": "Se1", "mean": -1.98, "tensor": [[-1.98, -0.26, -0.26], [-0.26, -1.98, -0.26], [-0.26, -0.26, -1.98]]}, {"site": "Se2", "mean": -0.99, "tensor": [[-0.99, 0.16, 0.16], [0.16, -0.99, 0.16], [0.16, 0.16, -0.99]]}], "infrared_active_frequencies_cm-1": [79, 120, 163, 199, 260, 283, 321], "permittivity_that_each_adds": [0.23, 0.06, 0.13, 0.01, 0.69, 0.4, 0.66], "other_optical_frequencies_cm-1": [92, 134, 143, 145, 206, 230, 236, 241, 297], "highest_polar_longitudinal_frequency_cm-1": 336}, "ground_state": {"method": "r²SCAN", "program": "dft", "energy_above_hull_meV_per_atom": 0, "magnetic_order": "ferromagnetic"}, "notes_on_the_results": {"notes": ["Perturbation theory here doesn't take r²SCAN with spin, so the electronic permittivity is HSE06's, on the same structure. The DFT code puts the error of ε∞ from its k-points at 0.13, or 1.4% of its mean, which is within the 5% that we allow.", "Of the 2.18 that the ions add to the mean permittivity, 0.69 comes from the vibration at 260 cm⁻¹ (kinetic energy 71% Cr and 27% Se), 0.66 from that at 321 cm⁻¹ (74% Al, 13% Cr and 13% Se) and 0.40 from that at 283 cm⁻¹ (61% Cr and 32% Se). The lowest vibration that adds 0.1 or more is at 79 cm⁻¹ (65% Ag and 29% Se), and adds 0.23. The polar vibrations' mean frequency, weighted by what each adds and taken over inverse squares, is 181 cm⁻¹.", "The lowest optical vibration's kinetic energy is 65% Ag and 29% Se, and the highest one's 74% Al, 13% Cr and 13% Se.", "Where the gap without exact exchange is narrow or closed, as it is here, HSE06's electronic permittivity can be far off.", "For comparison, the crystal was relaxed again and calculated wholly in PBEsol, with a U of 2.8 eV on Cr. Its volume there is 1.2% smaller. Its gap on the k-mesh is then 0.40 eV. That gives a mean electronic permittivity of 12.73 and a static one of 14.4, with the lowest vibration at 78 cm⁻¹. That relaxation, and any run in PBEsol with phonons or Berry phases, count in this record's times, but not in its values.", "The remaining notes are on the crystal's structure and ground state.", "Without a U, the gap in r²SCAN of a compound with moments on an open d shell can be several times too narrow."]}, "run_times": {"this_property": ["r²SCAN finite-difference Γ-point phonons with their ground state (14 atoms, 4×4×4 k-mesh, spin-polarised): 9 s on one H100 GPU.", "r²SCAN single point with Berry-phase polarisation, 6 runs (14 atoms, 5×5×5 k-mesh, spin-polarised): 27 s to 2.0 min each on 4 vCPUs, summing to 8.1 min.", "r²SCAN single point with Berry-phase polarisation, 3 runs (14 atoms, 5×5×5 k-mesh, spin-polarised): 15 to 41 s each on 16 vCPUs, summing to 75 s.", "HSE06 single point (14 atoms, 3×3×3 k-mesh, spin-polarised): 30 s on 16 vCPUs (Intel Xeon 6975P-C).", "HSE06 DFPT permittivity and Born charges with their ground state (14 atoms, 3×3×3 k-mesh, 6×6×6 k-mesh for the field's response in a reduced basis, 2×2×2 k-mesh for the exact exchange in that response, spin-polarised): 21 min on 32 vCPUs (Intel Xeon).", "PBEsol+U single point, 9 runs (14 atoms, spin-polarised): from 7 s (16 k-points, light settings) to 38 s (5×5×5 k-mesh) on 4 vCPUs, summing to 3.5 min.", "PBEsol+U relaxation (14 atoms, 4×4×4 k-mesh, spin-polarised, 5 steps): 24 s on 4 vCPUs (AMD EPYC).", "PBEsol+U search for the lowest filling of the orbitals (14 atoms, 2×2×2 k-mesh, spin-polarised, light settings): 16 s on 4 vCPUs (Intel Xeon).", "PBEsol+U single point with band energies, 3 runs (14 atoms, 5×5×5 k-mesh, spin-polarised): from 21 s (bands at 6 k-points) to 47 s (bands at 33 k-points) on 4 vCPUs (Intel Xeon), summing to 98 s.", "PBEsol+U DFPT Γ-point phonons, permittivity and Born charges with their ground state (14 atoms, 5×5×5 k-mesh, further k-points of its own for the field's response, spin-polarised): 2.6 min on 16 vCPUs (AMD EPYC).", "Together these used 13 vCPU-hours and 9 s of an H100."]}}